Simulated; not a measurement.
{"title": "Cl₂ breaking the last Si–Si back bond of (*Si)SiCl₃, on Si(100)-(2×1), with one Cl on each dimer atom (after 2 Cl₂)", "sort": "cleavage of the last back bond", "process": "chemical etching, by neutral molecules or atoms in a vacuum, with no ions, light or solvent", "equation": "(*Si)SiCl₃ + Cl₂(g) → *SiCl + SiCl₄(g)", "notation": "A star marks an atom that is bound to the rest of the solid, a dot a dangling bond, and (g) one molecule or atom in the gas.", "surface": "Si(100)-(2×1), with one Cl on each dimer atom. Ge took the place of one of the Si atoms that bind the reacting atom to the solid. The surface had already been through (*Ge)(*Si)(*SiCl)SiCl + Cl₂(g) → (*Ge)(*Si)SiCl₂ + *SiCl₂. Then came (*Ge)(*Si)SiCl₂ + Cl₂(g) → (*Si)SiCl₃ + *GeCl. Each earlier step gave the lowest such product that a search found, whatever its barrier.", "molecules": ["Cl₂, chlorine"], "series": [{"series": "A molecule breaks one of a surface atom's bonds (the proton's relay: none; the surface: Si(100)-(2×1), with one Cl on each dimer atom; the site: 1; the bond: to *Si (a back bond); the atom's end groups: Cl₃; the atom's bonds to the solid: 1; the earlier steps: 2 × Cl₂; the atom's replaced neighbours: 1 Ge)", "what_changes": "the etchant", "here": "Cl₂"}, {"series": "A molecule breaks one of a surface atom's bonds (the etchant: Cl₂; the proton's relay: none; the surface: Si(100)-(2×1), with one Cl on each dimer atom; the site: 1; the atom's end groups: Cl₃; the atom's bonds to the solid: 1; the earlier steps: 2 × Cl₂; the kind of bond: one to the solid)", "what_changes": "the atom's replaced neighbours", "here": "1 Ge, bond to *Si (a back bond)"}, {"series": "A molecule breaks one of a surface atom's bonds (the etchant: Cl₂; the proton's relay: none; the surface: Si(100)-(2×1), with one Cl on each dimer atom; the site: 1; the atom's end groups at first: Cl; the atom's replaced neighbours: 1 Ge; the kind of bond: one to the solid; the earlier steps' gas: Cl₂)", "what_changes": "the number of earlier steps on that atom, and where an atom has unlike bonds the one that breaks", "here": "2, (*Si)SiCl₃, bond to *Si (a back bond)"}, {"series": "A molecule breaks one of a surface atom's bonds (the etchant: X₂; the proton's relay: none; the surface: Si(100)-(2×1), with one X on each dimer atom; the site: 1; the bond: to *Si (a back bond); the atom's end groups: X₃; the atom's bonds to the solid: 1; the earlier steps: 2 × X₂; the atom's replaced neighbours: 1 Ge)", "what_changes": "the halogen X", "here": "Cl"}], "method": {"slab": "The slab was cut from the bulk crystal, with 7 atomic layers and an H-capped back. The lowest 2 layers and their H are held. For this record DFT relaxed all but the 32 held atoms of the slab's 84 (GeSi₅₅H₁₆Cl₁₂), in a periodic cell of 10.87 by 10.87 Å at 90° (1.18 nm²) that is 25 Å high.", "dft": "Plane-wave PAW DFT, with a cutoff of 510 eV (around which the plane waves fade out), a 2×2 mesh of k-points shifted from Γ by 0.5 and 0.5 of a step, Gaussian smearing of 0.01 eV and a dipole correction. Each gas is one molecule in a box, at the same cutoff. Structures were converged on r²SCAN+rVV10's own forces, to 0.03 eV/Å unless a doubt says otherwise, by our optimiser, in which a learned potential only chooses the next point. Each energy is then a single point with a search for lower electronic states, magnetic ones included. The values in HSE06-D3(BJ), rev-vdW-DF2, RPBE and ωB97M-V are such single points on r²SCAN+rVV10's structures, and not those methods' own minima or saddles. RPBE has no dispersion term, so can put a state that dispersion binds, as it does a large adsorbed molecule, far too high.", "search": "Paths were searched with the potential PET-MAD (PET-MAD-S 1.6, learned from r²SCAN without spin), with D3(BJ) added. From 1 choice of reacting atoms it relaxed 80 poses with the bonds half made, tried to climb from 16 of them to saddles, and drove the bonds from 26 other starts, and found 0 paths. A path, or another reaction altogether, may exist. Beside those counts, a second search from 40 new starts, with another learned potential, offered DFT no further path. Paths that begin after some other reaction were refused. That was so for 10 of the first search's tries, so another reaction may come first. The lowest product was also sought by a second search, from new starts. A further try sought open lines along which to lead the etchant to the bond, but none looked promising in PET-MAD, so DFT followed none.", "zero_point_terms": "They are harmonic, from the vibrations of 13 atoms at and around the reacting bonds, with all the others held.", "warnings": "The optimiser's points go through the program's interface for dynamics, which can warn of a trajectory's energy whenever the search jumps to an unrelated structure. A real change of electronic state at a given structure shows against its single point, and is then listed as a doubt."}, "known_errors": ["Where 17 saddles from the same search were set against experiments, mostly for small molecules on silicon and metals, r²SCAN+rVV10's energy from the gas was off by 0.38 eV on average (70% of their mean size), and too low in 16. Against seven measured activation energies of eliminations from silanes, halodisilanes and germanes in the gas, r²SCAN+rVV10 with zero-point terms was off by 0.18 eV on average (8%), and missed our mark on the changes between like reactions (0.28 eV off, or about 100% of their mean size). On those molecules ωB97M-V (7%) and CCSD(T) (5%) met our marks. The highest step of one atom's removal didn't predict the measured activation energies of eight whole etches of Si and SiO₂, and missed our mark. Three of those, all by halogens or their atoms, had a stage for which no path to a stable product was found, and the other five were off by 0.8 eV on average (about 80%).", "In a random 44 steps with a whole barrier, a harder search from another seed moved that by a mean 0.04 eV (3%), and lowered no highest saddle by over 0.05 eV, but in two it found only a barrier 0.3 or 0.5 eV (5 or 48%) higher. Of eight with a partial or stray path, it lowered one by 1.05 eV (75% of those barriers' mean). Of 11 with no barrier, it gave a saddle in one. ", "Energies are electronic ones, extrapolated to no smearing, with no zero-point, thermal or entropy terms and no spin–orbit coupling. They hold for this slab and coverage, and the slab's size wasn't varied for this case.", "A surface that earlier steps prepared may not be in its lowest form. ", "The earlier steps leave the group in a pit, where its neighbours' new atoms can press on it, and its leaving relieves that strain. "], "doubts": ["In this step both of the molecule's halves form new bonds. A step in which one atom is taken and the rest escapes as a radical wasn't searched, and may be easier.", "Some of these results are doubtful; see the notes after them."], "reacting_bonds": {"mechanism_searched": "The reacting Si atom gains Cl, and the Si atom from which it parts gains Cl.", "where_the_product's_search_began": "directly", "bonds_to_form": ["Si49–Cl85", "Si41–Cl86"], "bonds_to_break": ["Cl85–Cl86", "Si49–Si41"]}, "outcome": "No path for this step was found, so the barrier is unknown. The search ended thus: “The search with the potential found no path.” The product is the lowest that a separate search with the potential found, relaxed by DFT.", "values": [{"quantity": "barrier", "definition": "No path was found.", "eV": null}, {"quantity": "reaction energy", "definition": "The energy of the products apart less that of the reactants apart. It's negative where the step releases energy.", "eV": {"r²SCAN+rVV10": -4.53, "HSE06-D3(BJ)": -4.2, "rev-vdW-DF2": -4.15, "RPBE": -5.31, "ωB97M-V": -4.28}, "agreement": "The slab's 4 methods with dispersion agree on the sign, and span 0.38 eV, or 8% of r²SCAN+rVV10's value. RPBE, without dispersion, has the same sign as r²SCAN+rVV10.", "zero_point_term_to_add_eV": {"r²SCAN+rVV10": 0.05}}], "states": {"about": "All of these are r²SCAN+rVV10's, unless a key names another method. An atom's number is its place in the cell, and a bonded neighbour is any atom within about 1.3 times the sum of the covalent radii, which at a saddle can be a mere contact. Bader's charges are left out where their basins were doubtful, and on a slab with covalent bonds between like atoms, where their signs can mislead. Löwdin's are on another scale, and are too positive by the electrons that their orbitals miss, as their mean shows. A slab's gap and edges are those of the whole thin slab at its k-points, surface states and underside included, so they aren't the material's own. Those points omit Γ, so they can overstate even the slab's gap, and serve only to compare states. Where a molecule has no bound empty level, its LUMO is a state of its box. The dipole is the whole cell's, and is positive where its positive end is on top.", "in_order": [{"state": "the surface before the step", "is": "a minimum", "lengths_Å": {"Si49–Si41": 2.48}, "bonded_neighbours_Å": {"Si41": "Si50 2.38, Si37 2.42, Si34 2.45, Si49 2.48", "Si49": "Cl73 2.07, Cl83 2.08, Cl81 2.08, Si41 2.48"}, "loewdin_charges_e": {"Si41": 0.02, "Si49": 0.85, "mean of all atoms": 0.04}, "gap_eV": {"r²SCAN+rVV10": 1.64, "HSE06-D3(BJ)": 2.09}, "band_edges_from_the_vacuum_eV": {"r²SCAN+rVV10": {"highest_filled": -6.39, "lowest_empty": -4.75}, "HSE06-D3(BJ)": {"highest_filled": -6.71, "lowest_empty": -4.62}}, "dipole_e_Å": -0.76}, {"state": "the arriving gas", "is": "a molecule of Cl₂", "lengths_Å": {"Cl85–Cl86": 1.99}, "bonded_neighbours_Å": {"Cl85": "Cl86 1.99", "Cl86": "Cl85 1.99"}, "loewdin_charges_e": {"Cl85": 0.05, "Cl86": 0.05, "mean of all atoms": 0.05}, "homo_lumo_gap_eV": {"r²SCAN+rVV10": 3.47, "HSE06-D3(BJ)": 4.75}}, {"state": "the surface after the step", "is": "a minimum", "lengths_Å": {"Si41–Cl86": 2.05}, "bonded_neighbours_Å": {"Si41": "Cl86 2.05, Si50 2.33, Si37 2.33, Si34 2.33", "Cl86": "Si41 2.05"}, "loewdin_charges_e": {"Si41": 0.32, "Cl86": -0.18, "mean of all atoms": 0.04}, "gap_eV": {"r²SCAN+rVV10": 1.53, "HSE06-D3(BJ)": 1.97}, "band_edges_from_the_vacuum_eV": {"r²SCAN+rVV10": {"highest_filled": -6.24, "lowest_empty": -4.71}, "HSE06-D3(BJ)": {"highest_filled": -6.56, "lowest_empty": -4.59}}, "dipole_e_Å": -0.71}, {"state": "the leaving gas", "is": "a molecule of SiCl₄", "lengths_Å": {"Si49–Cl85": 2.02}, "bonded_neighbours_Å": {"Si49": "Cl73 2.02, Cl85 2.02, Cl83 2.02, Cl81 2.02", "Cl85": "Si49 2.02"}, "loewdin_charges_e": {"Si49": 1.19, "Cl85": -0.2, "mean of all atoms": 0.08}, "homo_lumo_gap_eV": {"r²SCAN+rVV10": 7.08, "HSE06-D3(BJ)": 7.89}}]}, "structures": {"about": "Positions in Å of the reacting groups and the atoms that hold them, with the vacuum along +z. The minima and saddles are r²SCAN+rVV10's. The slab is periodic in its plane, so two bonded atoms may be printed a cell apart.", "the surface before the step": "Si34 2.79 8.08 12.63; Si37 5.38 5.47 12.45; Si41 4.23 6.79 14.12; Si49 3.54 6.25 16.44; Si50 6.21 7.76 15.00; Cl73 3.11 8.26 16.70; Cl81 5.35 5.74 17.33; Cl83 2.29 5.49 17.91", "the surface after the step": "Si34 2.76 8.20 12.31; Si37 5.44 5.41 12.24; Si41 4.27 6.93 13.56; Si50 6.00 7.69 14.91; Cl86 3.00 6.07 14.92"}, "notes_on_the_results": {"doubts": ["The layer is crowded, with a Cl of the reacting atom 3.07 Å from another atom's, and the energies include that strain or its relief."]}, "run_times": ["r²SCAN+rVV10 relaxation, with the learned potential PET-MAD choosing the steps, 17 runs (80 to 86 atoms): 34 to 103 s each on 16 vCPUs (AMD EPYC, Intel Xeon).", "r²SCAN+rVV10 single point, with a search for lower electronic states, 20 runs (80 to 86 atoms): 48 to 781 s each on 16 vCPUs (AMD EPYC, Intel Xeon, Intel Xeon 6975P-C).", "search for the lowest product with the learned potential PET-MAD and D3(BJ), 3 runs (82 to 86 atoms): 150 to 434 s each on 16 vCPUs (AMD EPYC, Intel Xeon).", "r²SCAN+rVV10 relaxation of a molecule in the DFT code, with the learned potential PET-MAD choosing the steps, 3 runs (2 to 5 atoms): 10 to 37 s each on 8 vCPUs (AMD EPYC).", "r²SCAN+rVV10 single point of a molecule in the DFT code, with a search for lower electronic states, 3 runs (2 to 5 atoms): 13 to 26 s each on 8 vCPUs (AMD EPYC).", "relaxations with the learned potential PET-MAD and D3(BJ) (84 atoms): 232 s on 8 vCPUs (AMD EPYC).", "search for the step's paths with the learned potential PET-MAD and D3(BJ), 2 runs (86 atoms): 2,634 to 3,963 s each on 16 vCPUs (AMD EPYC, Intel Xeon).", "starts for a second search with the learned potential PET-MAD and D3(BJ), 2 runs (86 atoms): 189 to 335 s each on 8 vCPUs (AMD EPYC, Intel Xeon).", "searches for saddles and their ends with a learned potential, and not DFT, 2 runs (86 atoms): 221 to 252 s each on one shared H100.", "first guesses at the step's saddles with the learned potential PET-MAD and D3(BJ) (86 atoms): 306 s on 16 vCPUs (AMD EPYC).", "relaxations with a learned potential, and not DFT (81 atoms): 18 s on one shared H100.", "checks of the proposed structures with the learned potential PET-MAD and D3(BJ) (86 atoms): 36 s on 8 vCPUs (AMD EPYC).", "rev-vdW-DF2 single point of a molecule in the DFT code, with a search for lower electronic states, 2 runs (2 to 5 atoms): 9 to 12 s each on 8 vCPUs (AMD EPYC).", "RPBE single point of a molecule in the DFT code, with a search for lower electronic states, 2 runs (2 to 5 atoms): 5 to 7 s each on 8 vCPUs (AMD EPYC).", "HSE06-D3(BJ) single point of a molecule in the DFT code, with a search for lower electronic states, 2 runs (2 to 5 atoms): 9 to 13 s each on 8 vCPUs (AMD EPYC).", "ωB97M-V single point of a molecule in the DFT code, with a search for lower electronic states, 2 runs (2 to 5 atoms): 19 to 57 s each on 8 vCPUs (AMD EPYC).", "rev-vdW-DF2 single point, with a search for lower electronic states, 3 runs (81 to 84 atoms): 49 to 59 s each on 16 vCPUs (AMD EPYC).", "RPBE single point, with a search for lower electronic states, 3 runs (81 to 84 atoms): 31 to 49 s each on 16 vCPUs (AMD EPYC, Intel Xeon).", "HSE06-D3(BJ) single point, with a search for lower electronic states, 3 runs (81 to 84 atoms): 13 to 16 s each on one H200.", "ωB97M-V single point, with a search for lower electronic states, 2 runs (81 to 84 atoms): 30 to 38 s each on one H200.", "r²SCAN+rVV10 force constants by finite differences in the DFT code, 6 runs (81 to 86 atoms): 548 to 1,001 s each on 16 vCPUs (AMD EPYC 9755, Intel Xeon 6975P-C).", "r²SCAN+rVV10 force constants by finite differences in the DFT code, 2 runs (2 to 5 atoms): 23 to 55 s each on 8 vCPUs (AMD EPYC).", "r²SCAN+rVV10 search for saddles and their ends in the DFT code, with the learned potential PET-MAD choosing the steps (86 atoms): 734 s on 16 vCPUs (AMD EPYC).", "rev-vdW-DF2 single points on 3 structures in the DFT code, with a search for lower electronic states (86 atoms): 197 s on 16 vCPUs (AMD EPYC).", "RPBE single points on 3 structures in the DFT code, with a search for lower electronic states (86 atoms): 242 s on 16 vCPUs (Intel Xeon).", "HSE06-D3(BJ) single points on 3 structures in the DFT code, with a search for lower electronic states (86 atoms): 55 s on one H200.", "search for open lines to the bond with the learned potential PET-MAD and D3(BJ) (86 atoms): 539 s on 16 vCPUs (AMD EPYC)."]}